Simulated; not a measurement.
{"series": "Al0.75Sc0.25N with 8 X on cation sites, in a cell of 48 formula units, as a film at +2% strain", "what_changes": "the element X", "about": "These values are gathered from the members' own records, and the series may have further members that aren't given here. A pair of members is compared in the methods that have both. The methods disagree on it if two put it in opposite orders, each by more than any stated margin, and it's otherwise too close to tell if one is within that margin. Signs are counted likewise. A percentage is null where the mean size is within the margin. Agreement between methods doesn't show that they're right.", "quantities": [{"quantity": "the wurtzite phase's gap, in eV", "methods_and_checks": ["DFT, from structures that the learned potential PET-MAD proposed. Each semilocal functional has its own relaxations, and any other method is a single point on those of r²SCAN+rVV10. A film is a bulk cell, strained from its own composition's stress-free wurtzite phase. The gap counts a defect's level. The nearest checks against measurements follow. The HSE06 gap, against AlScN, AlBN, AlYN and ZnMgO films: 12% off on 13 values (mark 10%); the changes are 39% off; 7 of 8 go the right way. This missed our marks."], "members": [{"member": "Y", "r²SCAN+rVV10": 3.07, "r²SCAN": 3.14, "PBEsol": 2.53, "LDA": 2.44, "HSE06": 3.88}, {"member": "La", "r²SCAN+rVV10": 2.51, "r²SCAN": 2.54, "PBEsol": 2.09, "LDA": 2.12, "HSE06": 3.28}, {"member": "Ga", "r²SCAN+rVV10": 3.53, "r²SCAN": 3.57, "PBEsol": 3.05, "LDA": 3.0, "HSE06": 4.4}], "agreement": {"margin": 0.03, "all methods": {"on_each_member's_sign": {"agree": 3, "disagree": 0}, "on_each_pair's_order": {"agree": 3, "disagree": 0}}, "r²SCAN against r²SCAN+rVV10": {"on_each_member's_sign": {"agree": 3, "disagree": 0}, "on_each_pair's_order": {"agree": 3, "disagree": 0}, "mean_difference": 0.0467, "mean_absolute_difference_as_percent_of_the_mean_size": 1.5, "mean_absolute_difference_in_changes_between_members_as_percent_of_their_mean_size": 3.9}, "PBEsol against r²SCAN+rVV10": {"on_each_member's_sign": {"agree": 3, "disagree": 0}, "on_each_pair's_order": {"agree": 3, "disagree": 0}, "mean_difference": -0.48, "mean_absolute_difference_as_percent_of_the_mean_size": 15.8, "mean_absolute_difference_in_changes_between_members_as_percent_of_their_mean_size": 11.8}, "LDA against r²SCAN+rVV10": {"on_each_member's_sign": {"agree": 3, "disagree": 0}, "on_each_pair's_order": {"agree": 3, "disagree": 0}, "mean_difference": -0.517, "mean_absolute_difference_as_percent_of_the_mean_size": 17.0, "mean_absolute_difference_in_changes_between_members_as_percent_of_their_mean_size": 23.5}, "HSE06 against r²SCAN+rVV10": {"on_each_member's_sign": {"agree": 3, "disagree": 0}, "on_each_pair's_order": {"agree": 3, "disagree": 0}, "mean_difference": 0.817, "mean_absolute_difference_as_percent_of_the_mean_size": 26.9, "mean_absolute_difference_in_changes_between_members_as_percent_of_their_mean_size": 9.8}}}, {"quantity": "the barrier to uniform reversal by the layered hexagonal structure, in meV per formula unit", "methods_and_checks": ["DFT, from structures that the learned potential PET-MAD proposed. Each semilocal functional has its own relaxations, and any other method is a single point on those of r²SCAN+rVV10. A film is a bulk cell, strained from its own composition's stress-free wurtzite phase. A barrier is its top over the starting state, so it leaves out the larger climb from any lower structure on the way. Barriers have no measured values. The nearest checks against measurements follow, for r²SCAN+rVV10. The steepest slope of a uniform reversal's energy against its polarisation, in stress-free cells, against alloy films' coercive fields: 4.0 times as large on 9 values (mark 50%). This missed our marks. In clamped AlScN it's 6 times. Films switch by nuclei and moving walls. That slope's relative changes, against those of coercive fields: the changes are 39% off; 12 of 14 go the right way. This met our marks."], "members": [{"member": "Y", "r²SCAN+rVV10": 139.3, "r²SCAN": 149.1, "PBEsol": 100.1, "LDA": 95.1, "HSE06": 136.2}, {"member": "La", "r²SCAN+rVV10": 221.7, "r²SCAN": 225.0, "PBEsol": 184.5, "LDA": 183.8, "HSE06": 221.1}, {"member": "Ga", "r²SCAN+rVV10": 206.4, "r²SCAN": 215.9, "PBEsol": 172.3, "LDA": 169.7, "HSE06": 208.5}], "agreement": {"margin": 2.0, "all methods": {"on_each_member's_sign": {"agree": 3, "disagree": 0}, "on_each_pair's_order": {"agree": 3, "disagree": 0}}, "r²SCAN against r²SCAN+rVV10": {"on_each_member's_sign": {"agree": 3, "disagree": 0}, "on_each_pair's_order": {"agree": 3, "disagree": 0}, "mean_difference": 7.53, "mean_absolute_difference_as_percent_of_the_mean_size": 4.0, "mean_absolute_difference_in_changes_between_members_as_percent_of_their_mean_size": 7.9}, "PBEsol against r²SCAN+rVV10": {"on_each_member's_sign": {"agree": 3, "disagree": 0}, "on_each_pair's_order": {"agree": 3, "disagree": 0}, "mean_difference": -36.8, "mean_absolute_difference_as_percent_of_the_mean_size": 19.5, "mean_absolute_difference_in_changes_between_members_as_percent_of_their_mean_size": 6.2}, "LDA against r²SCAN+rVV10": {"on_each_member's_sign": {"agree": 3, "disagree": 0}, "on_each_pair's_order": {"agree": 3, "disagree": 0}, "mean_difference": -39.6, "mean_absolute_difference_as_percent_of_the_mean_size": 20.9, "mean_absolute_difference_in_changes_between_members_as_percent_of_their_mean_size": 9.1}, "HSE06 against r²SCAN+rVV10": {"on_each_member's_sign": {"agree": 3, "disagree": 0}, "on_each_pair's_order": {"agree": 3, "disagree": 0}, "mean_difference": -0.533, "mean_absolute_difference_as_percent_of_the_mean_size": 1.0, "mean_absolute_difference_in_changes_between_members_as_percent_of_their_mean_size": 6.3}}}, {"quantity": "the barrier on the lowest free path found, in meV per formula unit", "methods_and_checks": ["DFT, from structures that the learned potential PET-MAD proposed. Each semilocal functional has its own relaxations, and any other method is a single point on those of r²SCAN+rVV10. A film is a bulk cell, strained from its own composition's stress-free wurtzite phase. A barrier is its top over the starting state, so it leaves out the larger climb from any lower structure on the way. On a free path the rows of atoms needn't reverse in step, so its barrier depends on the cell's size. The main method is r²SCAN+rVV10. The other methods have only the saddle that is highest in the main one. Barriers have no measured values. The nearest checks against measurements follow, for r²SCAN+rVV10. The steepest slope of a uniform reversal's energy against its polarisation, in stress-free cells, against alloy films' coercive fields: 4.0 times as large on 9 values (mark 50%). This missed our marks. In clamped AlScN it's 6 times. Films switch by nuclei and moving walls. That slope's relative changes, against those of coercive fields: the changes are 39% off; 12 of 14 go the right way. This met our marks."], "members": [{"member": "Y", "r²SCAN+rVV10": 37.6, "r²SCAN": 36.7, "PBEsol": 33.1, "LDA": 33.6, "HSE06": 35.1}, {"member": "La", "r²SCAN+rVV10": 20.8, "r²SCAN": 17.7, "PBEsol": 23.0, "LDA": 23.5, "HSE06": 17.5}, {"member": "Ga", "r²SCAN+rVV10": 64.2, "r²SCAN": 62.4, "PBEsol": 60.5, "LDA": 62.5, "HSE06": 61.7}], "agreement": {"margin": 2.0, "all methods": {"on_each_member's_sign": {"agree": 3, "disagree": 0}, "on_each_pair's_order": {"agree": 3, "disagree": 0}}, "r²SCAN against r²SCAN+rVV10": {"on_each_member's_sign": {"agree": 3, "disagree": 0}, "on_each_pair's_order": {"agree": 3, "disagree": 0}, "mean_difference": -1.93, "mean_absolute_difference_as_percent_of_the_mean_size": 4.7, "mean_absolute_difference_in_changes_between_members_as_percent_of_their_mean_size": 5.1}, "PBEsol against r²SCAN+rVV10": {"on_each_member's_sign": {"agree": 3, "disagree": 0}, "on_each_pair's_order": {"agree": 3, "disagree": 0}, "mean_difference": -2.0, "mean_absolute_difference_as_percent_of_the_mean_size": 8.5, "mean_absolute_difference_in_changes_between_members_as_percent_of_their_mean_size": 15.4}, "LDA against r²SCAN+rVV10": {"on_each_member's_sign": {"agree": 3, "disagree": 0}, "on_each_pair's_order": {"agree": 3, "disagree": 0}, "mean_difference": -1.0, "mean_absolute_difference_as_percent_of_the_mean_size": 6.9, "mean_absolute_difference_in_changes_between_members_as_percent_of_their_mean_size": 15.4}, "HSE06 against r²SCAN+rVV10": {"on_each_member's_sign": {"agree": 3, "disagree": 0}, "on_each_pair's_order": {"agree": 3, "disagree": 0}, "mean_difference": -2.77, "mean_absolute_difference_as_percent_of_the_mean_size": 6.8, "mean_absolute_difference_in_changes_between_members_as_percent_of_their_mean_size": 1.8}}}, {"quantity": "the polarisation that reverses by the layered hexagonal structure, in μC/cm²", "methods_and_checks": ["DFT, from structures that the learned potential PET-MAD proposed. Each semilocal functional has its own relaxations, and any other method is a single point on those of r²SCAN+rVV10. A film is a bulk cell, strained from its own composition's stress-free wurtzite phase. The nearest checks against measurements follow, for r²SCAN+rVV10. The polarisation, against the remanent one of AlScN, AlBN, AlYN, AlGdN, GaScN and ZnMgO films: 7% off on 15 values (mark 10%); the changes are 37% off; 6 of 6 go the right way. This met our marks."], "members": [{"member": "Y", "r²SCAN+rVV10": 85.9, "r²SCAN": 87.3, "PBEsol": 81.7, "LDA": 80.8}, {"member": "La", "r²SCAN+rVV10": 93.2, "r²SCAN": 93.5, "PBEsol": 90.6, "LDA": 91.4}, {"member": "Ga", "r²SCAN+rVV10": 107.3, "r²SCAN": 107.9, "PBEsol": 105.9, "LDA": 106.6}], "agreement": {"margin": 0.3, "all methods": {"on_each_member's_sign": {"agree": 3, "disagree": 0}, "on_each_pair's_order": {"agree": 3, "disagree": 0}}, "r²SCAN against r²SCAN+rVV10": {"on_each_member's_sign": {"agree": 3, "disagree": 0}, "on_each_pair's_order": {"agree": 3, "disagree": 0}, "mean_difference": 0.767, "mean_absolute_difference_as_percent_of_the_mean_size": 0.8, "mean_absolute_difference_in_changes_between_members_as_percent_of_their_mean_size": 5.1}, "PBEsol against r²SCAN+rVV10": {"on_each_member's_sign": {"agree": 3, "disagree": 0}, "on_each_pair's_order": {"agree": 3, "disagree": 0}, "mean_difference": -2.73, "mean_absolute_difference_as_percent_of_the_mean_size": 2.9, "mean_absolute_difference_in_changes_between_members_as_percent_of_their_mean_size": 13.1}, "LDA against r²SCAN+rVV10": {"on_each_member's_sign": {"agree": 3, "disagree": 0}, "on_each_pair's_order": {"agree": 3, "disagree": 0}, "mean_difference": -2.53, "mean_absolute_difference_as_percent_of_the_mean_size": 2.7, "mean_absolute_difference_in_changes_between_members_as_percent_of_their_mean_size": 20.6}}}]}